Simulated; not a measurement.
{"formula": "Ba2V4Te3O18", "space_group": "C2/c", "property": "relaxed structure and ground state", "method": {"name": "vdW-DF-cx", "program": "VASP 6.6.1", "in_general": "The crystal is relaxed with density functional theory in VASP, a plane-wave PAW code, using vdW-DF-cx, a nonlocal van der Waals functional, with spin. DFT starts from a learned potential's guess (PET-MAD or PET-OMat) where that lies near the starting structure, and from the starting structure too where the guess goes far. A few collinear magnetic orders are tried wherever a moment survives, and the relaxation keeps the starting symmetry unless such an order lowers it. All this is at 0 K, for perfectly ordered crystals, without zero-point energy, spin–orbit coupling or a Hubbard U. VASP gives the energies, forces and stresses, and our own optimiser moves the atoms and the cell, with the stress corrected for the finite cutoff."}, "structure": {"cell": {"a": 19.846, "b": 5.535, "c": 14.716, "beta": 98.86}, "sites": [["Ba", "8f", 0.1638, 0.068, 0.2916], ["V", "8f", 0.0168, 0.1025, 0.1006], ["V", "8f", 0.2251, 0.0162, 0.0858], ["Te", "4e", 0, 0.6197, 0.25], ["Te", "8f", 0.1103, 0.4152, 0.9685], ["O", "8f", 0.024, 0.1906, 0.9815], ["O", "8f", 0.0448, 0.1456, 0.6847], ["O", "8f", 0.0559, 0.2206, 0.3764], ["O", "8f", 0.0783, 0.2907, 0.1487], ["O", "8f", 0.0925, 0.3238, 0.8417], ["O", "8f", 0.1668, 0.1251, 0.986], ["O", "8f", 0.1914, 0.2013, 0.6402], ["O", "8f", 0.1953, 0.4039, 0.4378], ["O", "8f", 0.2378, 0.2414, 0.1608]], "relaxed_in": "vdW-DF-cx", "starting_structure": "a measured one from the Crystallography Open Database", "before_relaxation": {"space_group": "C2/c", "cell": {"a": 19.81, "b": 5.619, "c": 14.817, "beta": 98.87}, "sites": [["Ba", "8f", 0.164, 0.0646, 0.2953], ["V", "8f", 0.0176, 0.0934, 0.1012], ["V", "8f", 0.2258, 0.0166, 0.0868], ["Te", "4e", 0, 0.6253, 0.25], ["Te", "8f", 0.1101, 0.3997, 0.9691], ["O", "8f", 0.0253, 0.1855, 0.9816], ["O", "8f", 0.0456, 0.155, 0.6861], ["O", "8f", 0.0528, 0.2106, 0.3734], ["O", "8f", 0.0802, 0.2718, 0.1486], ["O", "8f", 0.0906, 0.3262, 0.8438], ["O", "8f", 0.1667, 0.1241, 0.9864], ["O", "8f", 0.1944, 0.2002, 0.6409], ["O", "8f", 0.1944, 0.4144, 0.4371], ["O", "8f", 0.237, 0.2387, 0.1606]]}}, "values": {"volume_Å3_per_atom": 14.79, "density_g_per_cm3": 4.78, "formation_energy_eV_per_atom": -2.181, "band_gap_eV": 2.78, "least_direct_gap_eV": 2.83, "magnetic_order": "none"}, "measured": ["Measured at an unlisted temperature: a = 19.810 Å, b = 5.619 Å, c = 14.817 Å and β = 98.87° (Liang et al., Journal of Solid State Chemistry, 2017; COD 1560485). The relaxed volume is 2.0% smaller. In the measured cell, the relaxed fractional coordinates put every atom within 0.12 Å of its measured place."], "notes_on_the_results": {"notes": ["Relaxed Ba₂V₄Te₃O₁₈: space group C2/c, 54 atoms in the primitive cell, 14.79 Å³ per atom, 4.78 g/cm³", "Neighbours: Ba has 10 O at 2.67 to 3.16 Å [1 more O at 3.77 Å]. V1 has 5 O (4 at 1.66 to 1.88 and 1 at 2.11 Å) [VO₅ square pyramid]. V2 has 4 O at 1.64 to 1.83 Å [VO₄ tetrahedron, uneven bonds, angles 105 to 115°]. Te1 and Te2 have 4 O at 1.91 to 2.15 Å. O1 has 2 V at 1.85 and 2.11 Å and 1 Te at 2.15 Å. O2, O6 and O8 have 1 V at 1.78 to 1.88 Å, 1 Te at 1.91 to 2.07 Å (V–O–Te 131 to 136°) and 1 Ba at 2.84 to 3.05 Å. O3 and O4 have 1 V at 1.66 to 1.68 Å and 1 Ba at 2.77 to 2.78 Å. O5 has 2 Te at 1.91 and 2.13 Å (126° apart) and 1 Ba at 2.75 Å. O7 has 1 V at 1.64 Å and 2 Ba at 2.80 and 3.16 Å. O9 has 1 V at 1.66 Å and 2 Ba at 2.67 and 2.77 Å. The shortest V–V distance is 3.14 Å and Ba–V 3.44 Å.", "DFT ends in this structure both from the starting structure and from a learned potential's guess.", "Formation energy: −2.181 eV per atom, from bcc Ba (space group Im-3m), bcc V (space group Im-3m), trigonal Te (space group P3_121) and O₂ molecules.", "Magnetism: no moments survive from a start with parallel spins.", "Band gap (vdW-DF-cx): 2.78 eV, indirect, from the zone-boundary point k = (0.5, 0.5, 0) to Γ. The least direct gap is 2.83 eV, at the zone-boundary point k = (0.5, 0.5, 0). Here k is in the reciprocal axes of the conventional cell."]}, "run_times": {"this_calculation": ["The learned potential PET-OMat, first guess at the structure, which DFT may not use (54 atoms): 11 s on 4 vCPUs (Intel Xeon).", "VASP, vdW-DF-cx single point, 3 runs (54 atoms): from 15 min (10 k-points, spin-polarised, light settings) to 37 min (36 k-points) on 32 vCPUs, summing to 68 min.", "The learned potential PET-OMat, finite-difference Hessian to precondition DFT's relaxation, 2 runs (54 atoms): 15 to 16 s each on 4 vCPUs.", "VASP, vdW-DF-cx relaxation, 2 runs (54 atoms, 7 steps): 32 min (9 k-points) and 41 min (10 k-points) on 32 vCPUs (Intel Xeon).", "VASP, vdW-DF-cx single point with band energies (54 atoms, 15 k-points, bands at 75 k-points): 48 min on 32 vCPUs (AMD EPYC).", "Together these used 101 vCPU-hours."]}}